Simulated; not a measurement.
{"property": "binding of a point defect to a dislocation", "host": "AlSb", "host_structure": "zinc-blende", "dislocation": "30° Shockley partial", "burgers_vector": "1/6⟨112⟩, 2.52 Å long", "line": "⟨110⟩", "glide_plane": "{111}", "core": "Al core", "form": "glide set, with its core atoms paired along the line", "defect": "C in place of Al", "series": ["Substitutes for Al, and its vacancy, at the 30° Shockley partial (Al core) in AlSb, by defect", "C in place of Al at the dislocations of AlSb, by dislocation"], "definition": "The defect's energy in the perfect crystal less that at its best place found at the core, each over the same cell without it, so that a positive value means attraction. The defect is defined by the atoms added and removed, and may take any shape. The main value has the Fermi level at the middle of each method's own gap, and on each side the charge that HSE06 makes stable there, among those found. The cores' own bands keep their filling. The guest has left its site and is bonded to Al, as when it changes places with a neighbour, both at the core and in the perfect crystal. No start had the guest and that neighbour far apart, which may be lower still.", "cell": "A periodic cell of 576 atoms, 17.5 Å long along the line, has two straight dislocations of opposite sign, joined by a ribbon of intrinsic stacking fault. Each lies 21 Å from the nearest other, and the cell was strained to cancel its mean stress, except along the line. The two cores are chemically unlike, and can carry opposite charges, which shifts each one's electrostatic potential. One dislocation takes the defect.", "method": "Plane-wave PAW DFT in our DFT code, at 0 K, with no vibrations or spin–orbit coupling. Every run has a cutoff of 330 eV (the middle of its fade, and below the program's default for many elements), with our DFT code's larger frozen core for Sb, and Gaussian smearing of 0.01 eV. r²SCAN relaxed the structures, at its own lattice. The values in HSE06 and a dielectric-dependent r²SCAN hybrid (9.7% exact exchange, which is 1/ε∞ in r²SCAN) are single points on those. Each supercell's energy follows our DFT code's search for lower electronic states, magnetic ones included. The reference is a perfect supercell of 576 atoms with the same length along the line. Forces are under 0.02 eV/Å, at the k-point (¼, ¼, ¼). Charged cells have Kumagai and Oba's correction, with r²SCAN's static permittivity (a mean of 11.6), and the two cells are aligned by the potential at the atoms farthest from the cores. A charge counts only where our own test finds its carriers bound to the defect, and not spread through the cell or along a core. A carrier that only a hybrid's own relaxation would trap is missed.", "search": "At the core the learned potential PET-MAD made 62 relaxations, from unlike sites and from random leaps. At each charge of the main search another learned potential relaxed 42 starts. DFT relaxed 27 structures: the lowest of those and some sites picked for their strain or bonding, and at other charges its own lowest and some with a bond opened, and some in which the guest had changed places with a neighbour, on selected bonds only. The perfect crystal was searched likewise, with 22 in DFT, some from such a change of places.", "known_errors": "This kind of calculation missed its small check against measurements. In Si, r²SCAN binds neutral O 44% and neutral B 90% more strongly than measured, and neutral Au 53% more weakly, though measurements average over sites. A weaker check of sites, mostly against images of nitride alloys, passed with 9 of 10: in eight cases in GaN, AlN and diamond (four from one experiment) r²SCAN puts the solute on the observed side of the core, as its size alone would, and in GaN it picks the dislocation that gathers more Al, but not the one that gathers more Mg. Binding energies in other hosts, and the charge levels, are unchecked. In 15 repeats, a cell with 1.8 times the atoms changed r²SCAN's binding by 0.025 eV (3%) on average, and by up to 0.08 eV (20%) for a charged dopant in GaAs. In 5, a longer line changed it by 0.016 eV (1%) on average. In 29 random cases, two searches from different seeds, one twice as wide and neither with exchanges of atoms, gave main values within 0.05 eV in 25. For a vacancy and an interstitial in SiC they differed by 0.6 and 0.7 eV (19 and 66%). In 6 cases the energy at some charge differed by over 0.1 eV, so the other charges and the levels are less sure. On 67 bindings in 14 semiconductors, r²SCAN in VASP differed by 0.024 eV (2%) on average, and at most by 0.18 eV (43%), for Cu in InP. That leaves out five in which VASP ended in another spin state, and those in which it gave no value. In 58 tests of r²SCAN, PBEsol and RPBE on small cells, these settings gave forces within 0.5% of those at 600 eV with the default cores.", "doubts": ["A charged defect's binding here includes the electrostatic potential of a charged line, which depends on the distance to the other core, and in a real crystal on its screening."], "charge": {"at_the_core": 1, "in_the_perfect_crystal": 0}, "binding_energy_eV": {"r²SCAN": 1.23, "HSE06": 1.38, "dielectric-dependent r²SCAN hybrid": 1.32}, "agreement": "All find attraction. They span 0.15 eV, or 11% of their mean size.", "by_charge": {"+2": {"r²SCAN at the core": "leaves holes in a band", "r²SCAN in the perfect crystal": "not calculated"}, "+1": {"r²SCAN at the core": "3 Al + 1 Sb at 2.05–2.25 Å, 0.0 μB", "r²SCAN in the perfect crystal": "3 Al + 1 Sb at 2.09–2.26 Å, 0.0 μB", "binding_eV": {"r²SCAN": 1.68, "HSE06": 1.71}}, "0": {"r²SCAN at the core": "3 Al + 1 Sb at 2.02–2.29 Å, 1.0 μB", "r²SCAN in the perfect crystal": "3 Al + 1 Sb at 2.04–2.38 Å, 1.0 μB", "binding_eV": {"r²SCAN": 1.19, "HSE06": 1.23}}, "−1": {"r²SCAN at the core": "3 Al + 1 Sb at 1.99–2.25 Å, 0.0 μB", "r²SCAN in the perfect crystal": "3 Al + 1 Sb at 2.00–2.41 Å, 0.0 μB", "binding_eV": {"r²SCAN": 0.81, "HSE06": 0.88}}, "−2": {"r²SCAN at the core": "not calculated", "r²SCAN in the perfect crystal": "3 Al + 1 Sb at 1.97–2.35 Å, 1.0 μB"}, "−3": {"r²SCAN at the core": "changes the other dislocation's bonds, probably by passing carriers to it", "r²SCAN in the perfect crystal": "3 Al + 1 Sb at 1.95–2.38 Å, 0.0 μB, and metastable, as freeing carriers to a band gains 0.13 eV"}}, "charge_levels": {"about": "Transitions between the charges that count, in eV above the perfect crystal's valence edge, so with no shallow, hydrogen-like ones. HSE06 has only the charges that r²SCAN makes stable, or nearly so, in or near its gap, at the core or in the crystal. The core's are given only within the window in which the clean core stays neutral, as judged by the clean array's bands and by opening a bond to trap two carriers.", "r²SCAN": {"crystal's_gap": 1.52, "in_the_perfect_crystal": {"+1/0": 0.31, "0/−1": 0.71, "−1/−2": 1.45}, "window": [0.14, 1.0], "at_the_core": {"+1/0": 0.8}, "binding_eV_with_the_Fermi_level_at_the_window's_ends": [1.68, 0.9]}, "HSE06": {"crystal's_gap": 1.79, "in_the_perfect_crystal": {"+1/0": 0.56, "0/−1": 0.91, "−1/−2": 1.68}, "window": [0.28, 1.35], "at_the_core": {"+1/0": 1.04, "0/−1": 1.27}, "binding_eV_with_the_Fermi_level_at_the_window's_ends": [1.71, 0.88]}}, "by_place": {"about": "r²SCAN's binding at each unlike place that it relaxed, with the charge +1 there and in the perfect crystal. In the crystal the guest has changed places with a neighbour, so a place where it has kept its site is omitted, unless that is the best. Where the guest has left its site, x and y are its own, and the volume is that site's.", "columns": ["x from the core's middle (Å)", "y", "the clean site's volume (% over the crystal's)", "nearest atoms", "binding (eV)"], "rows": [[0.1, 3.2, -2.9, "3 Al + 1 Sb at 2.05–2.25 Å", 1.68], [-2.3, -0.6, -2.9, "3 Al + 1 Sb at 2.07–2.23 Å", 1.42], [1.6, -0.6, -2.9, "3 Al + 1 Sb at 2.05–2.19 Å", 1.04]]}, "structures_in_r²SCAN": {"about": "Of the main states. Atoms are given in Å from the guest, with z along the line, and at the core y normal to {111}. The crystal's nearest neighbours are 2.68 Å apart. A Löwdin charge depends on its basis, and suits only a comparison of the two places.", "clean_core": {"period_ang": 8.74, "in_8.74_ang_of_line": {"rings_of_3_4_5_or_7_atoms": {"5": 3}, "atoms_without_their_four_usual_neighbours": {"Al bonded to 1 Al and 3 Sb": 2}}, "shortest_and_longest_bonds_ang": {"Al–Sb": [2.63, 2.77], "Al–Al": [2.62, 2.62]}, "least_and_greatest_bond_angle_deg": [86, 129]}, "at_the_core": {"ang_from_the_core's_middle": 3.2, "side": "the extra half-plane's (compressed)", "clean_site's_Voronoi_volume_percent_over_the_crystal's": -2.9, "clean_site's_neighbours": {"Al": 1, "Sb": 3}, "electron's_potential_energy_at_the_clean_site_over_the_far_atoms'_eV": 0.76, "nearest_atoms": "3 Al + 1 Sb at 2.05–2.25 Å", "ang_off_its_site": 2.75, "host_atoms_that_moved_over_0.3_bonds": 1, "Lowdin_charge_e": -0.93, "moment_added_to_the_cell_muB": 0.0, "charge_correction_eV": 0.06, "shape": "The guest has left its site and is bonded to Al, as when it changes places with a neighbour. The clean site is the one that it has left.", "atoms": ["C 0.00 0.00 0.00", "Al -0.94 0.51 -1.74", "Al 1.96 0.59 -0.18", "Al -0.97 0.72 1.67", "Sb 0.03 -2.16 0.63", "Sb 3.60 -0.21 1.81", "Sb -1.17 3.22 -2.19", "Sb -3.53 -0.20 -2.01", "Sb 2.46 3.26 -0.21", "Sb -1.21 3.36 2.04", "Sb 0.01 0.03 4.13", "Sb -3.50 -0.20 2.23", "Sb 3.56 -0.17 -2.36", "Sb 0.02 -0.14 -4.28", "Al 0.06 -2.52 3.55", "Sb 2.20 -3.72 -0.52", "Sb -2.33 -3.74 0.22"]}, "in_the_perfect_crystal": {"nearest_atoms": "3 Al + 1 Sb at 2.04–2.38 Å", "ang_off_its_site": 2.95, "host_atoms_that_moved_over_0.3_bonds": 1, "Lowdin_charge_e": -0.93, "moment_added_to_the_cell_muB": 1.0, "guest's_Hirshfeld_moment_muB": 0.2, "relaxation_volume_from_the_cell's_pressure_ang3": -33.1, "shape": "The guest has left its site and is bonded to Al, as when it changes places with a neighbour.", "atoms": ["C 0.00 0.00 0.00", "Al 1.97 0.54 0.00", "Al -0.98 0.54 -1.71", "Al -0.98 0.54 1.71", "Sb 0.00 -2.38 0.00", "Sb -1.22 3.22 -2.13", "Sb -1.22 3.22 2.13", "Sb 2.46 3.22 0.00", "Sb -3.61 -0.24 -2.11", "Sb 3.63 -0.24 -2.08", "Sb 3.63 -0.24 2.08", "Sb -3.61 -0.24 2.11", "Sb -0.02 -0.23 -4.20", "Sb -0.02 -0.23 4.20", "Sb 1.29 -3.83 -2.24", "Sb 1.29 -3.83 2.25", "Sb -2.59 -3.83 0.00"]}}, "run_times": ["r²SCAN relaxation of the host alone in the dipole's cell, with a search for lower electronic states, in our DFT code (576 atoms): 37 s on one H100.", "a search of a defect's sites and shapes, with the learned potential PET-MAD, 2 runs (576 atoms): 169 to 200 s each on 16 vCPUs (AMD EPYC).", "r²SCAN relaxation of the defect in the dipole's cell, with a search for lower electronic states, in our DFT code, 27 runs (576 atoms): 35 to 259 s each on one H100.", "relaxations with a learned potential, and not DFT, 10 runs (576 atoms): 2 to 7 s each on one shared H100.", "r²SCAN relaxation of the host after the guest has left, in the dipole's cell, with a search for lower electronic states, in our DFT code, 3 runs (576 atoms): 37 to 38 s each on one H100.", "HSE06 single point of the defect in the dipole's cell, with a search for lower electronic states, in our DFT code, 3 runs (576 atoms): 65 to 72 s each on one H100.", "HSE06 single point of the host alone in the dipole's cell, with a search for lower electronic states, in our DFT code (576 atoms): 66 s on one H100.", "r²SCAN relaxation of carriers that the clean core traps, in the dipole's cell, with a search for lower electronic states, in our DFT code, 2 runs (576 atoms): 34 to 206 s each on one H100.", "HSE06 single point of carriers that the clean core traps, in the dipole's cell, with a search for lower electronic states, in our DFT code (576 atoms): 61 s on one H100.", "dielectric-dependent r²SCAN hybrid single point of the defect in the dipole's cell, with a search for lower electronic states, in our DFT code (576 atoms): 90 s on one H100.", "dielectric-dependent r²SCAN hybrid single point of the host alone in the dipole's cell, with a search for lower electronic states, in our DFT code (576 atoms): 89 s on one H100.", "r²SCAN relaxation of the host alone in the perfect supercell, with a search for lower electronic states, in our DFT code (576 atoms): 31 s on one H100.", "r²SCAN relaxation of the defect in the perfect supercell, with a search for lower electronic states, in our DFT code, 22 runs (576 atoms): 34 to 159 s each on one H100.", "HSE06 single point of the defect in the perfect supercell, with a search for lower electronic states, in our DFT code, 5 runs (576 atoms): 66 to 85 s each on one H100.", "HSE06 single point of the host alone in the perfect supercell, with a search for lower electronic states, in our DFT code (576 atoms): 67 s on one H100.", "dielectric-dependent r²SCAN hybrid single point of the defect in the perfect supercell, with a search for lower electronic states, in our DFT code (576 atoms): 100 s on one H100.", "dielectric-dependent r²SCAN hybrid single point of the host alone in the perfect supercell, with a search for lower electronic states, in our DFT code (576 atoms): 93 s on one H100."]}